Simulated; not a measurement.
{"formula": "BaAg2O2", "space_group": "I4_1/amd", "property": "self-trapping of a carrier as a small polaron", "of": {"carrier": "electron"}, "method": {"name": "r²SCAN supercell at one k-point, searched from several distortions in PBEsol, with the carrier's self-interaction avoided by taking its energy from an orbital of the distorted, neutral cell and its forces from a run with a twentieth of it, and corrected for the cell's size", "program": "VASP 6.6.1, with our DFT code for the permittivities, and pydefect 0.10.1 for the correction", "known_error": "In 34 cases in oxides and halides, of which only three were free holes, it agreed with measurement on whether a carrier traps itself."}, "notes": ["A starting distortion around a single atom was calculated for Ag and Ba, and for no other element.", "The remaining notes are on the crystal's structure and ground state.", "r²SCAN puts Cu's and Ag's filled d levels too high, so such a compound's gap is typically 0.8 to 1.5 eV too narrow, and can close."], "structure": {"origin_choice": 2, "cell": {"a": 5.856, "c": 10.813}, "sites": [["Ag", "8c", 0, 0, 0], ["Ba", "4b", 0, 0.25, 0.375], ["O", "8e", 0, 0.25, 0.1363]], "relaxed_in": "r²SCAN", "starting_structure": "a calculated one from the Materials Project"}, "values": {"trapping_energy_eV": 0.0}, "ground_state": {"method": "r²SCAN", "program": "our DFT code", "energy_above_hull_meV_per_atom": 17, "magnetic_order": "none"}, "notes_on_the_results": {"notes": ["The supercell has 50 atoms, and its images lie 10.7 Å apart. In that cell, at one mean-value k-point, away from Γ, VASP relaxed three starting distortions with PBEsol, in which none bound the electron, and then the likeliest of them with r²SCAN. In r²SCAN, at that k-point, the undistorted cell's lowest empty orbital is 52% on Ag, 42% on O and 6% on Ba, counting only what lies within spheres about the atoms, which would miss much of it if it is s-like.", "No self-trapped electron was found. Held on and around one Ag (one with 2 O neighbours), it costs 0.45 eV more than a free electron at the conduction-band bottom, and is on the verge of spreading out. So the trapping energy is given as 0. A large polaron, wider than the cell, isn't ruled out."]}, "run_times": {"this_property": ["Our DFT code, r²SCAN single point (10 atoms, 75 k-points): 5 s on 4 vCPUs (Intel Xeon Platinum 8488C).", "Our DFT code, r²SCAN DFPT Γ-point phonons, permittivity and Born charges with their ground state (10 atoms, 75 k-points, further k-points of its own for the field's response): 18 s on 16 vCPUs (AMD EPYC).", "pydefect, finite-size charge corrections: 3 s on 4 vCPUs (AMD EPYC)."]}}